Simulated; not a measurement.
{"formula": "SrBi2S4", "space_group": "R-3m", "property": "refractive index and optical absorption", "method": {"name": "r²SCAN with spin–orbit coupling, by independent particles, with the shift that would give HSE06's gap without the coupling, and without excitons, local fields or phonons", "program": "dft", "known_error": "In our tests it missed 15 measured gaps of compounds of Tl, Pb or Bi by 0.4 eV on average, mostly too low, and eight refractive indices were 4% too high."}, "notes": ["Each transition is smeared by 0.1 eV, which limits how well an onset is placed.", "Local fields would lower the index and the absorption most for light polarised perpendicular to its layers. In our tests on four layered semiconductors, that index less the one within the layers was 0.2 to 0.6 too high, so a large birefringence may be half the real one, and a small one many times too small or of the wrong sign.", "The remaining notes are on the crystal's structure and ground state.", "Without spin–orbit coupling, the gap in r²SCAN+rVV10 of a compound of Pb, Bi or Po can be far wider than the real one, as it is in PbTe and Bi₂Te₃.", "With spin–orbit coupling a gap in r²SCAN+rVV10 is usually too narrow, so it needn't be nearer the real one than the gap without."], "caution": "Some of these results are doubtful; see the notes after them.", "structure": {"cell": {"a": 4.091, "c": 38.426}, "sites": [["Sr", "3a", 0, 0, 0], ["Bi", "6c", 0, 0, 0.4281], ["S", "6c", 0, 0, 0.1307], ["S", "6c", 0, 0, 0.2873]], "relaxed_in": "r²SCAN+rVV10", "starting_structure": "a calculated one, made by putting other elements into a structure from the Materials Project or the Crystallography Open Database and relaxing it with the learned potential PET-OMat"}, "values": {"refractive_index_at_long_wavelengths": 3.12, "electronic_permittivity": 9.73, "refractive_index_at_589_nm": 3.81, "refractive_index_at_589_nm_by_polarisation": {"across c": 4.04, "along c": 3.34}, "birefringence_at_long_wavelengths": 0.321, "birefringence_at_589_nm": 0.702, "abbe_number": null, "onset_of_direct_absorption_at_1_per_μm_eV": 1.22, "onset_above_band_gap_eV": 0.1, "onset_of_direct_absorption_at_10_per_μm_eV": 2.06, "direct_absorption_at_589_nm_per_μm": 13, "efficiency_of_an_ideal_solar_cell_0.5_μm_thick_by_direct_absorption_percent": 29.5}, "ground_state": {"method": "r²SCAN+rVV10", "program": "dft", "energy_above_hull_meV_per_atom": 63, "magnetic_order": "none"}, "notes_on_the_results": {"notes": ["Every transition is moved up by 0.33 eV, which without the coupling would make the least direct gap 1.76 eV, as in HSE06. The coupling narrows r²SCAN's least direct gap by 0.63 eV, to 0.79 eV, which the shift makes 1.13 eV. It narrows r²SCAN's band gap by 0.63 eV, and the same change turns the 1.76 eV in HSE06 into 1.13 eV.", "Some polarisation reaches 1 per μm at 1.19 eV, and at 1.38 eV all of them do, a spread of 0.19 eV. By axis, it is first reached at 1.19 eV across c and 1.38 eV along c.", "Up to 8 eV, the mean ε₂, smoothed by 0.1 eV, has peaks of 12 at 4.2 eV and 12 at 5.4 eV.", "Light of 589 nm lies above the direct gap, so the index there is the real part of a complex one, which we haven't tested and which can change fast with the wavelength. The mean index rises by 0.0149 from 656 to 486 nm, for an Abbe number of 188.5, which doesn't count, since the crystal absorbs at or near those wavelengths.", "Sunlight (AM1.5G) offers 43.5 mA/cm² above the band gap of 1.13 eV, of which a film 500 nm thick on a mirror, with no reflection at its front, absorbs 38.5. With only the radiative loss of a perfect absorber with that gap, a film's efficiency would be 29.5%.", "Without the coupling, by the same functional and shift, absorption would reach 1 per μm at 2.17 eV, which is 0.41 eV above its band gap of 1.76 eV; the spread between polarisations would be 0.13 eV; at 589 nm the absorption would be 0.64 per μm and the index 3.35; a film's efficiency would be 16.2%.", "The remaining notes are on the crystal's structure and ground state.", "Another structure of this formula, one built by analogy with a form of PbBi₂S₄, in space group Pnma, lies 62 meV per atom below the crystal."]}, "run_times": {"this_property": ["r²SCAN single point, 2 runs (7 atoms): 5 s (64 k-points) and 10 s (256 k-points) on 4 vCPUs (Intel Xeon).", "r²SCAN single point with band energies, 2 runs (7 atoms, 64 k-points): 6 s (bands at 3 k-points) and 8 s (bands at 48 k-points) on 4 vCPUs (Intel Xeon).", "HSE06 single point with band energies (7 atoms, 100 k-points, bands at 2 k-points): 22 s on 16 vCPUs (Intel Xeon).", "r²SCAN+SOC single point with band energies (7 atoms, 64 k-points, with a search for the band edges over many further k-points): 12 s on 16 vCPUs (Intel Xeon).", "r²SCAN+SOC single point with independent-particle optics (7 atoms, 128 k-points, 8,192-point k-mesh for the optics, 142 bands): 2.2 min on 16 vCPUs (AMD EPYC).", "r²SCAN single point with independent-particle optics (7 atoms, 128 k-points, 8,192-point k-mesh for the optics, 71 bands): 34 s on 16 vCPUs (Intel Xeon).", "r²SCAN single point with independent-particle optics (7 atoms, 98 k-points, 71 bands, k·p interpolation between the k-points): 35 s on 4 vCPUs (Intel Xeon).", "Together these used 58 vCPU-minutes."]}}